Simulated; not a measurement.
{"formula": "(NO)(SO3Cl)", "space_group": "P2_1/c", "property": "Bader charges", "method": {"name": "r²SCAN+rVV10, with Bader's analysis of the density", "program": "our DFT code", "known_error": "In our tests on over 100 crystals, our DFT code's and VASP's mean charges of an element differed by 0.01 e in the median, and by about 0.3 e at most, in perchlorates, where our DFT code's match a calculation with all the electrons."}, "notes": ["Sites are numbered by element in the order of the structure's list, and are given only where an element's atoms differ by 0.05 e or more.", "A Bader charge is not an oxidation state: in a salt it's usually smaller, and in an alloy it also counts how the atoms share the space.", "Our own script averages the atoms' charges, and gives any maximum of the density on a bond between two like atoms of a non-metal or metalloid to those atoms.", "The remaining notes are on the crystal's structure and ground state.", "In a crystal of molecules, the gap in r²SCAN+rVV10 was typically 35 to 45% narrower than by G₀W₀ in our tests."], "caution": "The crystal's structure or ground state is in some doubt; see the notes after the results.", "structure": {"cell": {"a": 9.487, "b": 6.752, "c": 7.32, "beta": 115.28}, "sites": [["N", "4e", 0.2391, 0.0843, 0.2944], ["S", "4e", 0.2171, 0.5542, 0.2183], ["Cl", "4e", 0.4054, 0.7531, 0.3579], ["O", "4e", 0.0949, 0.682, 0.0843], ["O", "4e", 0.1176, 0.0506, 0.2014], ["O", "4e", 0.196, 0.0325, 0.8846], ["O", "4e", 0.2793, 0.0864, 0.6199]], "relaxed_in": "r²SCAN+rVV10", "starting_structure": "a calculated one from the Materials Project"}, "values": {"mean_charges_e": {"N": 0.94, "S": 3.58, "Cl": -0.25, "O": -1.07}, "charges_of_unlike_sites_e": {"O1": -1.34, "O2": -0.32, "O3": -1.33, "O4": -1.28}, "mean_basin_volumes_Å3": {"N": 10.3, "S": 4.9, "Cl": 28.9, "O": 15.5}}, "ground_state": {"method": "r²SCAN+rVV10", "program": "our DFT code", "energy_above_hull_meV_per_atom": 33, "magnetic_order": "none"}, "notes_on_the_results": {"notes": ["The remaining notes are on the crystal's structure and ground state.", "The crystal's relaxation moved far from the starting structure.", "Learned potentials relaxed some other structures of this formula and put them higher, and DFT didn't calculate them, so one may still be lower."]}, "run_times": {"this_property": ["Our DFT code, r²SCAN+rVV10 single point with Bader charges (28 atoms, 100 k-points): 16 s on 16 vCPUs (AMD EPYC)."]}}